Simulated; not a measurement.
{"formula": "Y4AuO7", "space_group": "C2/m", "property": "optical response and colour of a metal", "method": {"name": "r²SCAN", "program": "dft", "known_error": "In our tests on 21 metals, its reflectance near 633 nm missed the measured one by 4 percentage points in the median, but by 19 to 28 in copper, TiN and AuAl₂, and in an earlier test by 38 in VN."}, "notes": ["The spectrum is that of independent particles, without local fields or spin–orbit coupling. The free electrons' damping isn't calculated, but taken as 0.1 eV. The transitions between bands are smeared by 0.1 eV, and their lifetimes, which would smooth peaks and dips, are left out.", "A reflectance is a flat surface's at normal incidence, and the colour is that of its mirror reflection in daylight. They and ε are means over polarisations. The film is free-standing and has that mean ε, and the sunlight is AM1.5G. The sphere is far smaller than the wavelength, and a value for a range is a mean over photon energy. The dip is the lowest clear local minimum from 390 to 750 nm, and its place is only rough.", "The lowest plasmon is taken as the first energy at which ε₁ rises through zero with an ε₂ under 2, or under 5 if that zero is sharp. The strongest peak of energy loss can lie far higher."], "caution": "Some of these results are doubtful; see the notes after them.", "values": {"unscreened_plasma_energy_of_free_electrons_eV": 2.26, "least_unscreened_plasma_energy_over_polarisations_eV": 0.01, "polarisation_of_plasmon_and_onset": "in the direction in which the crystal conducts best", "lowest_plasmon_eV": 1.7, "interband_onset_eV": 2.66, "width_of_clear_window_above_plasmon_eV": 0.96, "reflectance_percent": {"450 nm": 16, "550 nm": 12, "633 nm": 10, "650 nm": 10}, "permittivity_at_633_nm": {"ε1": 3.8, "ε2": 0.07}, "dip_in_reflectance": {"wavelength_nm": 660, "reflectance_percent": 10}, "interband_ε2": {"0.5 eV": 0.0, "0.75 eV": 0.0, "1 eV": 0.0, "1.25 eV": 0.0, "1.5 eV": 0.0, "2 eV": 0.0, "3 eV": 1.0, "5 eV": 1.6}, "colour_CIELAB": {"L*": 41, "a*": 0, "b*": -10, "C*": 10}, "sunlight_absorbed_by_an_opaque_piece_percent": 75, "daylight_through_a_10_nm_film_percent": 96, "width_of_hyperbolic_range_eV": 1.35, "absorption_of_a_small_sphere_in_water_um2_per_um3": {"400 to 700 nm": 1.6, "700 to 1350 nm": 12}, "mean_interband_ε2_from_800_to_2500_nm": 0.0}, "structure": {"cell": {"a": 12.364, "b": 4.09, "c": 9.011, "beta": 133.69}, "sites": [["Y", "4i", 0.2475, 0, 0.8338], ["Y", "4i", 0.4092, 0, 0.5943], ["Au", "2a", 0, 0, 0], ["O", "2b", 0, 0.5, 0], ["O", "4i", 0.0928, 0, 0.8784], ["O", "4i", 0.2002, 0, 0.5496], ["O", "4i", 0.3616, 0, 0.3039]], "relaxed_in": "r²SCAN", "starting_structure": "a guess, made by putting other elements into a structure that a learned potential had relaxed, and scaling its cell"}, "ground_state": {"method": "r²SCAN", "program": "dft", "energy_above_hull_meV_per_atom": 174, "magnetic_order": "none"}, "notes_on_the_results": {"notes": ["The free electrons' plasma energy is 2.26 eV (3.9 along b, 0.1 along a and 0.0 perpendicular to the ab plane). The plasmon is given for light polarised in the direction in which the crystal conducts best. With the transitions between bands, the lowest plasmon lies at 1.70 eV, where that polarisation's ε₁ rises through zero and ε₂, with the free electrons' part, is 0.31.", "Up to 8 eV, the mean ε₂ of the transitions between bands has a local peak of 1.2 at 3.2 eV. For light polarised in the direction in which the crystal conducts best, the ε₂ of the transitions between bands first reaches 1 at 2.66 eV. It stays under 1 from the plasmon up to 2.66 eV, which is a clear window of 0.96 eV.", "At 633 nm, by axis, ε is 1.5 + 0.20i along b, 4.4 + 0.00i at 61° from c and 5.5 + 0.00i at 17° from a. Depending on the polarisation, the reflectance runs from 1 to 16%, a contrast of 15 points.", "Between 0.5 and 5 eV, a small sphere of it in water absorbs with its most prominent peak at 1.33 eV, where its cross-section for each volume is 73 μm² per μm³ and ε is −3.5 + 0.65i for the polarisation that absorbs most. The sphere's plasmon needs ε₁ near −3.5 and a small ε₂.", "From 0.3 eV, the lowest energy that is looked at, to 1.65 eV the crystal is hyperbolic: ε₁ is negative for one polarisation and positive for another, and in both larger in size than ε₂. The loss matters least at 1.00 eV, where ε is −10 + 1.5i along b and 4.2 + 0.00i at 61° from c. Its upper end is set by the negative ε₁, and just beyond it ε is −0.29 + 0.33i along b.", "Its free electrons move almost only along one direction. Such a metal often opens a gap by a Peierls distortion, which needs a larger cell or less symmetry than the relaxation allows.", "The remaining notes are on the crystal's structure and ground state.", "The ground state's Fermi level lies about 2.2 eV above a gap of about 0.4 eV, with 1 electron between them for every 12 atoms, and about 0.9 eV below a gap of about 0.6 eV, with 1 hole between them for every 12 atoms."]}, "run_times": {"this_property": ["r²SCAN single point with independent-particle optics (12 atoms, 375 k-points, 72 empty bands): 26 min on 16 vCPUs (AMD EPYC)."]}}